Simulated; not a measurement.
{"formula": "Ba4La2Ti3Nb2O18", "space_group": "R-3m", "property": "lattice thermal conductivity", "of": {"temperature_K": 300}, "method": {"name": "harmonic phonons by finite displacements in r²SCAN", "program": "Our DFT code for the forces and phonopy 4.13 for the interpolation, with our own scripts for the force constants and sums", "known_error": "In our tests of r²SCAN, 11 of 136 crystals with a measured structure had an imaginary mode, and in 7 crystals whose lowest mode was at 20i to 73i cm⁻¹, VASP's lay within 9 cm⁻¹ of it."}, "notes": ["The remaining notes are on the crystal's structure and ground state.", "The gap in r²SCAN is typically 20 to 30% too narrow, by our tests."], "caution": "Some of these results are doubtful; see the notes after them.", "values": {"conductivity_W_per_m_K": null}, "structure": {"cell": {"a": 5.668, "c": 41.591}, "sites": [["Ba", "6c", 0, 0, 0.1879], ["Ba", "6c", 0, 0, 0.3603], ["La", "6c", 0, 0, 0.0852], ["Ti", "3a", 0, 0, 0], ["Ti", "6c", 0, 0, 0.2778], ["Nb", "6c", 0, 0, 0.4468], ["O", "18h", 0.1627, 0.8373, 0.1333], ["O", "18h", 0.163, 0.837, 0.9717], ["O", "18h", 0.1645, 0.8355, 0.2523]], "relaxed_in": "r²SCAN", "starting_structure": "a calculated one from the Materials Project"}, "ground_state": {"method": "r²SCAN", "program": "our DFT code", "energy_above_hull_meV_per_atom": 22, "magnetic_order": "none"}, "notes_on_the_results": {"notes": ["No conductivity was calculated, since the Boltzmann equation needs every phonon to be real.", "There are imaginary modes at 4 of the 4 wavevectors that were calculated. The lowest calculated mode is 109i cm⁻¹ at Γ. It has 100% of its kinetic energy on O, and moves the atoms mostly perpendicular to c. O moves furthest. So the crystal would distort at 0 K, unless zero-point motion prevents it. Heat can make such a structure stable, which harmonic phonons can't show."]}, "run_times": {"this_property": ["Our DFT code, r²SCAN single point, 91 runs: from 14 s (29 atoms, 128 k-points) to 1.9 min (58 atoms, 64 k-points) on 16 vCPUs, summing to 1.8 h.", "Our DFT code, r²SCAN DFPT permittivity and Born charges with their ground state (29 atoms, 49 k-points, further k-points of its own for the field's response): 32 s on 16 vCPUs (AMD EPYC).", "phonopy, phonon spectrum and thermal properties from given force constants (29 atoms): 11 s on 4 vCPUs (AMD EPYC).", "phonopy, phonon density of states from given force constants (29 atoms): 4 s on 4 vCPUs (AMD EPYC).", "Together these used 29 vCPU-hours."]}}